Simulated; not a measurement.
{"formula": "Cu6AuSn", "space_group": "P-6m2", "property": "Mössbauer parameters", "of": {"nucleus": "197Au"}, "method": {"name": "r²SCAN", "program": "dft", "known_error": "Those of linear gold(I) were 11 to 38% too small, and those of square-planar gold(III) up to 1.9 mm/s off, most of all where the measured one is near zero."}, "notes": ["Spin–orbit coupling is left out, which can move the gradients at and beside Au and Sn. In our tests it moved some heavy elements' by next to nothing, and Bi's in Bi₂Se₃ by over half."], "values": {"sites": {"Au": {"isomer_shift_mm_per_s": null, "quadrupole_splitting_mm_per_s": -0.01, "Vzz_1e21_V_per_m2": -0.12, "asymmetry": 0.37, "Vzz_axis": "along c"}}}, "structure": {"cell": {"a": 5.363, "c": 4.328}, "sites": [["Cu", "3j", 0.5084, 0.4916, 0], ["Cu", "3k", 0.8265, 0.1735, 0.5], ["Au", "1a", 0, 0, 0], ["Sn", "1d", "1/3", "2/3", 0.5]], "relaxed_in": "r²SCAN", "starting_structure": "a calculated one from the Alexandria database"}, "ground_state": {"method": "r²SCAN", "program": "dft", "energy_above_hull_meV_per_atom": 32, "magnetic_order": "none"}, "notes_on_the_results": {"notes": ["The parameters are for atoms at rest. Velocities are for the γ ray of 77.3 keV. The splitting has the sign of eQVzz, for the ground level's tabulated quadrupole moment Q of +547 mb (Stone, IAEA, INDC(NDS)-0833, 2021).", "At Au the isomer shift comes out as +2.25 mm/s.", "By Löwdin's projections in the DFT code, Au's d orbitals hold 9.76 electrons, and dxy + dx²−y² − (dxz + dyz)/2 − dz² is 0.00, with z along the axis of Vzz. These counts move charge from anions to cations, so they compare only between sites with like neighbours, and to about 0.03 electron. A positive imbalance makes Vzz more positive, but uneven p orbitals, which aren't counted, often outweigh it.", "The isomer shift is against a source in Pt, from the density at the nucleus by a straight line that is fitted to the measured shifts of 12 sites. It misses those by nearly a fifth of their range, so the shift isn't given as a value.", "The remaining notes are on the crystal's structure and ground state.", "The crystal's relaxation began in space group Amm2 with 8 atoms in the primitive cell, and ended within 0.03 Å of the higher symmetry of space group P-6m2."]}, "run_times": {"this_property": ["r²SCAN single point with electric field gradients (8 atoms, 3,510 k-points): 4.4 min on 4 vCPUs (Intel Xeon).", "r²SCAN single point with electric field gradients on a coarser k-mesh as a check (8 atoms, 1,728 k-points): 2.4 min on 4 vCPUs (Intel Xeon).", "r²SCAN single point (8 atoms, 864 k-points): 70 s on 4 vCPUs (AMD EPYC).", "Together these used 32 vCPU-minutes."]}}